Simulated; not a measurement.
{"material": "amorphous SiO₂/largely crystalline HfO₂ with an oxide layer of 50% Al and 50% Ga", "family": "dipole layers between amorphous silica and largely crystalline hafnia", "design": {"dopant": "Ga", "codopant": "Al", "share": 50}, "added_cations_1e14_per_cm2": {"Al": 3.63, "Ga": 3.63}, "method": "Learned potentials made this structure. NEP89 quenched the two films, and PET-MAD relaxed them, and then, with every mass set to 25 u, melted the middle of the stack at 5000 K, held it at 3200 K for 4.5 ps, cooled it to 1400 K in 9 ps and then to 100 K, and relaxed it. r²SCAN at 500 eV (PAW, Γ point, dipole correction) then relaxed it for up to 12 steps, towards 0.12 eV/Å. Atoms tagged 0 stayed where the potentials put them, and those tagged 2 moved as one body. The undoped stacks' and crystalline oxides' values were calculated beforehand in the DFT code, with the same PAW files. A threshold shift is the vacuum step of a blank, which is the same stack with a layer of HfO₂, less this stack's.", "check_against_measurements": "This method missed its check: for six elements, differences between mean shifts were 0.32 V off, where 0.25 was allowed and predicting no change gives 0.44. That supports a large change's direction, and not its size. The other quantities are unchecked. Measured with Al alone, in other stacks: +40 mV for each 10¹⁴/cm² (Suarez-Segovia et al., IEEE Electron Device Letters), and +0.12 V for 0.56 nm of its oxide (Zheng et al., IEEE Transactions on Electron Devices, 2022). No measured shift was compared for Ga.", "limits": "There is no silicon channel, gate metal or fixed charge, and the layer was put at the interface by hand. The potentials have no explicit long-range electrostatics. PET-MAD's energies favour large dipoles more than r²SCAN's do, so it probably exaggerates differences between layers. The slab's free faces can set its gap. The melt's height is fixed by an assumed volume for each oxide, which the added thickness mostly repeats.", "note": "This is one small glass. Its step scatters from glass to glass by 0.6 to 1.2 V, depending on the layer, so only the mean of many is a prediction. A state's shares are as the DFT code divides it among the atoms, and another division would give other shares.", "zero_of_the_shifts": "The blank only adds HfO₂ to HfO₂, which should shift nothing, yet its vacuum step lies 0.26 ± 0.05 V from that of the stack with no layer, for an unknown cause. So the zero of these shifts is unsure by about that much, and those from the blank were mostly more negative than the measured ones.", "threshold_shift_of_all_cells_V": {"mean": 0.173, "standard_error": 0.076, "cells": 128, "mean_from_the_stack_with_no_layer": 0.437}, "r2SCAN": {"vacuum_step_hafnia_less_silica_eV": -1.465, "slab_gap_eV": 4.319, "highest_filled_state_shares": {"O": 0.94, "Si": 0.0, "Hf": 0.03, "Al": 0.01, "Ga": 0.02}, "lowest_empty_state_shares": {"O": 0.39, "Si": 0.0, "Hf": 0.6, "Al": 0.0, "Ga": 0.0}, "threshold_shift_V": -0.231, "largest_force_left_eV_per_angstrom": 0.118, "dopants": {"Al": {"effective_coordination_number": 4.23, "oxygen_bond_angstrom": 1.835, "share_of_its_oxygens_on_Si": 0.33, "share_of_its_oxygens_on_Hf": 0.6}, "Ga": {"effective_coordination_number": 3.96, "oxygen_bond_angstrom": 1.86, "share_of_its_oxygens_on_Si": 0.29, "share_of_its_oxygens_on_Hf": 0.65}}, "Si_O_Si_bridges": 43, "oxygens_on_one_Si": 10, "O_O_bonds": 0}, "structure_from_the_learned_potentials": {"cell_angstrom": [10.5, 10.5, 29.0], "elements": "O O O O O Si Si O O O O O O O Si O O Si O O O Si Si Si Si O O Si O O O Si O Si O O O O O O O Si O O O Si O Si O O Si Si O O Si O Si O O Si Si O O O Si O Si O O Si O Si O O O O Hf Hf O Hf Hf O O O O O O O O Hf O O Hf Hf O Hf O Hf Hf O O O Hf O Hf Hf O Hf O Hf O O O O Hf O Hf Hf O Hf O Hf O Hf O O O O O O O O O O O O O O O Hf Hf Hf O O Al Al O Ga O Ga O Al O O O O O O O Ga O Ga O Al", "tags": "00010000110000011110000101110100111110010010011010111110110100111001111021121221221111122221212221111121122211212212122211121112221211222121211211111111111111111111", "positions_angstrom": [[8.595, 2.858, 5.431], [7.49, 2.323, 7.742], [4.572, 2.184, 8.026], [5.111, 4.941, 12.052], [8.938, 7.068, 8.683], [7.246, 3.088, 6.333], [4.482, 1.883, 6.437], [7.182, 4.684, 6.615], [7.423, 3.594, 11.758], [3.154, 1.214, 9.768], [0.291, 10.341, 8.096], [3.583, 8.041, 5.98], [9.866, 8.601, 6.39], [5.073, 6.066, 6.544], [10.054, 2.414, 6.034], [10.027, 4.322, 11.623], [1.935, 4.706, 12.503], [4.037, 2.622, 9.537], [2.518, 2.303, 14.429], [5.875, 2.416, 5.753], [7.478, 7.368, 6.581], [3.532, 6.531, 6.584], [8.811, 2.454, 8.664], [6.138, 9.397, 11.029], [6.568, 6.095, 7.118], [8.708, 3.82, 9.478], [2.915, 9.314, 10.878], [2.167, 0.707, 14.518], [2.935, 6.519, 8.104], [3.426, 4.182, 9.774], [10.207, 0.818, 5.696], [3.209, 9.513, 6.567], [6.944, 9.459, 15.75], [10.175, 7.698, 13.509], [3.117, 7.44, 12.777], [2.924, 10.202, 13.417], [8.998, 1.164, 9.57], [2.65, 5.409, 5.77], [6.499, 6.269, 8.739], [5.196, 2.624, 10.699], [4.184, 0.282, 6.192], [2.167, 3.931, 6.311], [1.287, 5.772, 10.13], [8.343, 9.506, 8.208], [10.048, 2.59, 7.644], [7.639, 6.882, 9.711], [8.499, 1.442, 14.79], [9.527, 10.202, 9.106], [8.135, 5.938, 10.896], [0.786, 3.398, 5.608], [5.797, 3.466, 11.978], [3.484, 9.022, 12.408], [9.746, 9.546, 10.569], [5.21, 10.012, 9.828], [0.738, 5.393, 11.625], [2.064, 4.099, 7.945], [3.573, 10.115, 9.609], [5.123, 9.082, 12.264], [1.741, 9.798, 5.972], [8.548, 4.387, 10.963], [8.673, 8.107, 7.414], [3.147, 9.31, 8.17], [0.135, 6.73, 12.291], [9.54, 7.065, 17.668], [8.957, 10.117, 11.906], [3.262, 2.797, 5.906], [2.335, 5.307, 9.016], [6.935, 8.12, 10.438], [9.453, 1.09, 12.4], [9.872, 1.642, 13.888], [9.255, 8.947, 13.018], [0.245, 10.005, 6.506], [3.993, 2.672, 23.502], [5.063, 2.73, 19.884], [4.015, 8.124, 15.156], [1.552, 2.671, 23.562], [8.851, 4.401, 19.425], [2.701, 4.42, 23.137], [9.201, 7.92, 21.548], [1.022, 9.836, 17.372], [0.112, 6.17, 22.038], [9.242, 9.676, 23.498], [7.904, 9.834, 20.015], [2.13, 4.38, 17.941], [7.752, 6.198, 19.674], [9.79, 9.447, 16.446], [10.403, 3.205, 14.074], [9.241, 2.675, 23.501], [6.8, 2.673, 23.555], [2.7, 0.92, 23.136], [6.481, 0.923, 21.737], [7.465, 4.454, 17.891], [7.947, 4.422, 23.129], [3.636, 4.416, 19.36], [1.551, 9.669, 23.561], [0.114, 2.672, 22.032], [9.204, 0.929, 21.544], [0.888, 6.016, 18.142], [3.865, 0.835, 19.464], [5.03, 6.186, 19.872], [2.641, 2.404, 19.27], [5.156, 9.524, 19.924], [2.7, 7.919, 23.138], [10.186, 4.292, 17.936], [8.481, 7.948, 16.22], [5.362, 6.173, 22.028], [6.477, 4.423, 21.738], [7.948, 7.922, 23.13], [0.55, 0.638, 14.287], [6.318, 2.756, 18.155], [3.953, 0.923, 21.55], [2.512, 6.327, 19.429], [6.801, 6.173, 23.554], [3.994, 9.675, 23.508], [6.326, 6.147, 18.185], [3.952, 7.926, 21.551], [3.723, 7.946, 19.389], [7.95, 0.923, 23.128], [1.229, 0.922, 21.746], [0.116, 9.67, 22.031], [2.691, 9.73, 18.889], [8.867, 7.971, 19.492], [7.853, 2.557, 19.497], [5.363, 2.672, 22.029], [8.031, 4.392, 14.867], [10.349, 6.188, 19.904], [10.349, 2.696, 19.958], [1.227, 4.423, 21.751], [1.553, 6.17, 23.569], [3.996, 6.173, 23.505], [0.304, 1.187, 17.918], [6.801, 9.673, 23.556], [4.8, 7.705, 17.765], [2.284, 0.068, 16.034], [9.198, 4.428, 21.545], [3.949, 4.426, 21.548], [9.242, 6.172, 23.509], [5.007, 4.428, 17.922], [1.229, 7.917, 21.749], [9.212, 0.885, 19.383], [5.362, 9.673, 22.032], [2.387, 7.085, 15.168], [7.3, 8.323, 18.16], [6.478, 7.924, 21.739], [7.565, 0.609, 16.084], [1.839, 3.951, 14.293], [7.903, 0.556, 17.815], [7.014, 2.972, 14.654], [5.753, 2.701, 13.401], [5.515, 8.216, 16.062], [6.497, 2.084, 16.191], [6.625, 9.937, 18.784], [3.221, 5.255, 14.562], [1.706, 7.608, 17.06], [10.376, 9.523, 19.498], [0.986, 8.155, 14.303], [9.262, 6.81, 14.587], [5.421, 0.767, 18.219], [0.835, 5.211, 15.249], [0.996, 2.877, 18.425], [6.723, 6.786, 16.212], [3.672, 5.651, 12.8], [7.361, 10.294, 11.617], [9.66, 4.828, 14.782]]}, "structure_after_r2SCAN": {"cell_angstrom": [10.5, 10.5, 29.0], "elements": "O O O O O Si Si O O O O O O O Si O O Si O O O Si Si Si Si O O Si O O O Si O Si O O O O O O O Si O O O Si O Si O O Si Si O O Si O Si O O Si Si O O O Si O Si O O Si O Si O O O O Hf Hf O Hf Hf O O O O O O O O Hf O O Hf Hf O Hf O Hf Hf O O O Hf O Hf Hf O Hf O Hf O O O O Hf O Hf Hf O Hf O Hf O Hf O O O O O O O O O O O O O O O Hf Hf Hf O O Al Al O Ga O Ga O Al O O O O O O O Ga O Ga O Al", "tags": "00010000110000011110000101110100111110010010011010111110110100111001111021121221221111122221212221111121122211212212122211121112221211222121211211111111111111111111", "positions_angstrom": [[8.595, 2.858, 5.431], [7.49, 2.323, 7.742], [4.572, 2.184, 8.026], [5.163, 4.857, 12.033], [8.938, 7.068, 8.683], [7.246, 3.088, 6.333], [4.482, 1.883, 6.437], [7.182, 4.684, 6.615], [7.436, 3.504, 11.707], [3.132, 1.199, 9.752], [0.291, 10.341, 8.096], [3.583, 8.041, 5.98], [9.866, 8.601, 6.39], [5.073, 6.066, 6.544], [10.054, 2.414, 6.034], [9.988, 4.322, 11.686], [1.917, 4.643, 12.462], [4.019, 2.605, 9.527], [2.58, 2.143, 14.442], [5.875, 2.416, 5.753], [7.478, 7.368, 6.581], [3.532, 6.531, 6.584], [8.811, 2.454, 8.664], [6.148, 9.381, 11.009], [6.568, 6.095, 7.118], [8.749, 3.827, 9.475], [2.928, 9.27, 10.843], [2.236, 0.542, 14.504], [2.935, 6.519, 8.104], [3.421, 4.177, 9.783], [10.207, 0.818, 5.696], [3.209, 9.513, 6.567], [6.997, 9.142, 15.518], [10.203, 7.605, 13.391], [3.126, 7.313, 12.645], [2.967, 10.068, 13.373], [8.998, 1.16, 9.567], [2.65, 5.409, 5.77], [6.499, 6.269, 8.739], [5.193, 2.572, 10.658], [4.184, 0.282, 6.192], [2.167, 3.931, 6.311], [1.23, 5.701, 10.077], [8.343, 9.506, 8.208], [10.048, 2.59, 7.644], [7.646, 6.872, 9.706], [8.583, 1.233, 14.685], [9.527, 10.202, 9.106], [8.096, 5.908, 10.894], [0.786, 3.398, 5.608], [5.817, 3.374, 11.937], [3.508, 8.908, 12.347], [9.741, 9.49, 10.536], [5.215, 10.021, 9.827], [0.732, 5.348, 11.584], [2.064, 4.099, 7.945], [3.577, 10.106, 9.6], [5.142, 8.981, 12.218], [1.741, 9.798, 5.972], [8.537, 4.367, 10.965], [8.673, 8.107, 7.414], [3.147, 9.31, 8.17], [0.189, 6.759, 12.114], [9.592, 6.664, 17.404], [8.964, 10.042, 11.877], [3.262, 2.797, 5.906], [2.335, 5.307, 9.016], [6.97, 8.132, 10.405], [9.555, 0.987, 12.33], [9.969, 1.486, 13.826], [9.246, 8.856, 12.982], [0.245, 10.005, 6.506], [4.077, 2.237, 23.236], [5.127, 2.303, 19.629], [4.058, 7.946, 14.997], [1.635, 2.236, 23.297], [8.927, 4.009, 19.165], [2.784, 3.986, 22.871], [9.285, 7.485, 21.282], [1.065, 9.446, 17.224], [0.196, 5.735, 21.772], [9.325, 9.24, 23.233], [7.982, 9.417, 19.761], [2.186, 3.941, 17.67], [7.816, 5.803, 19.405], [9.823, 9.099, 16.282], [10.516, 3.041, 14.015], [9.325, 2.24, 23.235], [6.883, 2.238, 23.29], [2.784, 0.485, 22.87], [6.564, 0.488, 21.472], [7.518, 4.037, 17.657], [8.03, 3.987, 22.864], [3.689, 3.993, 19.095], [1.635, 9.234, 23.295], [0.198, 2.237, 21.766], [9.287, 0.494, 21.279], [0.941, 5.596, 17.832], [3.92, 0.411, 19.205], [5.098, 5.766, 19.61], [2.702, 1.983, 19.023], [5.234, 9.097, 19.663], [2.784, 7.484, 22.872], [10.231, 3.865, 17.652], [8.512, 7.636, 16.022], [5.446, 5.738, 21.762], [6.56, 3.988, 21.473], [8.031, 7.486, 22.864], [0.621, 0.474, 14.259], [6.382, 2.345, 17.945], [4.037, 0.488, 21.285], [2.58, 5.887, 19.128], [6.884, 5.738, 23.288], [4.077, 9.24, 23.242], [6.376, 5.726, 17.923], [4.036, 7.492, 21.285], [3.771, 7.518, 19.14], [8.034, 0.488, 22.862], [1.312, 0.486, 21.481], [0.2, 9.235, 21.766], [2.742, 9.312, 18.715], [8.928, 7.56, 19.239], [7.928, 2.157, 19.275], [5.446, 2.237, 21.763], [8.112, 4.154, 14.73], [10.422, 5.737, 19.618], [10.428, 2.302, 19.706], [1.31, 3.988, 21.485], [1.637, 5.735, 23.303], [4.08, 5.738, 23.239], [0.323, 0.794, 17.711], [6.885, 9.238, 23.29], [4.844, 7.28, 17.515], [2.36, -0.172, 15.978], [9.282, 3.993, 21.28], [4.033, 3.991, 21.282], [9.325, 5.737, 23.244], [5.058, 4.011, 17.666], [1.312, 7.482, 21.484], [9.261, 0.498, 19.141], [5.446, 9.238, 21.767], [2.429, 6.921, 15.021], [7.359, 7.94, 17.904], [6.562, 7.488, 21.473], [7.601, 0.29, 15.864], [1.894, 3.785, 14.278], [7.933, 0.197, 17.59], [7.078, 2.746, 14.539], [5.762, 2.558, 13.325], [5.587, 7.881, 15.851], [6.51, 1.737, 15.974], [6.685, 9.542, 18.547], [3.265, 5.09, 14.475], [1.77, 7.319, 16.911], [10.46, 9.105, 19.246], [1.005, 8.017, 14.218], [9.314, 6.58, 14.362], [5.476, 0.343, 17.965], [0.872, 5.05, 15.241], [1.057, 2.465, 18.162], [6.761, 6.427, 15.959], [3.682, 5.528, 12.71], [7.367, 10.271, 11.629], [9.724, 4.638, 14.652]]}, "run_times": ["melt and quench of 2 cells with the learned potential PET-MAD, 64 runs (164 atoms): 2,013 to 5,082 s each on 4 vCPUs (AMD EPYC, Intel Xeon).", "r²SCAN relaxation, 128 runs (164 atoms): 107 to 628 s each on 16 vCPUs (AMD EPYC, Intel Xeon).", "HSE06 single point, 4 runs (164 atoms): 346 to 918 s each on 16 vCPUs (AMD EPYC, Intel Xeon)."]}